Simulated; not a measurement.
{"formula": "CaLaMgNbO6", "space_group": "Cm", "property": "surface energy and band edges", "of": {"face": "(2 0 -1)", "terminations": ["half a plane of O, with Ca at 0.48 Å beneath it as cut", "half a plane of O, with Mg at 0.75 Å, O at 1.47 Å and La at 1.93 Å beneath it as cut"]}, "method": {"name": "r²SCAN on a slab", "program": "dft"}, "notes": ["The cut leaves half of one plane on each side, and a face that ends in a whole plane can have very different values.", "The cut breaks 9.3 La–O (2.34 to 3.11 Å), 9.3 Mg–O (2.05 to 2.09 Å), 7.4 Ca–O (2.35 to 2.86 Å) and 1.9 Nb–O (2.00 Å) bonds per nm², for the two new faces together.", "The slab's two sides differ, so its energy and stress are their means, and any pair of numbers is in the order of the terminations.", "The slab is bare and stoichiometric. A learned potential (PET-OMat) chose its cut.", "The remaining notes are on the crystal's structure and ground state.", "In a wide-gap oxide of Ti, V, Nb, Ta, Mo or W, the gap in r²SCAN is typically 0 to 15% below the measured edge of absorption, by our tests."], "caution": "Some of these results are doubtful; see the notes after them.", "structure": {"cell": {"a": 9.667, "b": 5.579, "c": 5.591, "beta": 125.25}, "sites": [["Ca", "2a", 0, 0, 0], ["La", "2a", 0.4983, 0, 0.4675], ["Mg", "2a", 0.7498, 0, 0.2305], ["Nb", "2a", 0.248, 0, 0.7293], ["O", "2a", 0.0082, 0, 0.5885], ["O", "2a", 0.4931, 0, 0.8812], ["O", "4b", 0.1979, 0.2443, 0.4315], ["O", "4b", 0.3032, 0.2488, 0.0255]], "relaxed_in": "r²SCAN", "starting_structure": "a calculated one from the Alexandria database", "slab": {"atoms": 100, "thickness_A": 22.8, "surface_cell": {"a": 5.59, "b": 9.67, "gamma": 90.1}}}, "values": {"mean_surface_energy_J_per_m2": null, "ionisation_energy_eV": null, "electron_affinity_eV": null}, "ground_state": {"method": "r²SCAN", "program": "dft", "energy_above_hull_meV_per_atom": 6, "magnetic_order": "none"}, "notes_on_the_results": {"notes": ["Those differ slightly, which adds to the error of any difference between the runs, and can by itself fail a check.", "As cut, the slab has an electric field inside, from a polar cut or from charge that passes between its sides, and it wasn't relaxed. Another termination of this face needn't have one. Such a field tilts a slab's levels, and makes its energy depend on its thickness. So its figures are unreliable, and none is given as a value."], "on_the_method": {"known_error": "None applies, since it gives no value."}}, "run_times": {"this_property": ["The learned potential PET-OMat, first guess at the structure, which DFT may not use (10 atoms): 13 s on 4 vCPUs (Intel Xeon).", "The learned potential PET-OMat, screening and relaxations of candidate slabs, 6 runs (at most 128 atoms): from 80 s (1 face) to 7.9 min (12 faces) on 16 vCPUs, summing to 17 min.", "r²SCAN single point, 18 runs: from 9 s (20 atoms, 72 k-points) to 6.5 min (100 atoms, 60 k-points, cell with vacuum) on 16 vCPUs, summing to 35 min.", "r²SCAN single point, 3 runs (10 atoms): from 13 s to 15 s (both of those: 108 k-points) on 4 vCPUs, summing to 42 s.", "r²SCAN single point, 2 runs (50 atoms, cell with vacuum): 78 s (16 k-points) and 7.5 min (100 k-points) on 16 vCPUs (AMD EPYC).", "r²SCAN single point with band energies, 2 runs (10 atoms, bands at 1 k-point): 6 s (48 k-points) and 9 s (60 k-points) on 4 vCPUs.", "HSE06 single point with band energies (10 atoms, 48 k-points, bands at 5 k-points): 20 s on 16 vCPUs (AMD EPYC).", "Together these used 16 vCPU-hours.", "These runs were for 8 cuts of its faces together."]}}